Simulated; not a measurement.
{"material": "amorphous Al₆₄Zn₂₉Ca₇ oxide", "family": "silicate glasses and oxynitrides", "design": {"base": "Al", "second": "Ca", "second_percent": 7, "third": "Zn", "third_percent": 29, "fourth": null, "fourth_percent": 0, "nitrogen": 0}, "nominal_atomic_percent": {"Al": 27.59, "Ca": 3.02, "O": 56.9, "Zn": 12.5}, "method": "The learned potential PET-MAD-S 1.6 cooled 6 melts of about 101 atoms (starting temperature 3000 to 3400 K) at 65 to 75 K/ps, with its pressure corrected to DFT's, to 45% of their starting temperature, and then to 300 K in a few ps. r²SCAN+rVV10 then relaxed each glass's atoms and volume at 0 K. Springs kept the hot anions from pairing. So fast a quench leaves more disorder than a real glass has, and the composition may really crystallise or unmix. VASP then calculated the cells in r²SCAN+rVV10 at one k-point, without spin. A cell counts as relaxed if no force is over 0.15 eV/Å. A learned potential proposes how the ions follow a strain or a field, and directions in which it slides are pinned. That can leave one cell's modulus a fifth too high. The moduli are Voigt's averages, an upper bound. Neighbours are counted within 1.32 times the cation's usual distance to its three nearest anions, and their means are over the cations. The mean bond length averages each kind of bond's median. The formation energy is from the elements' crystals and molecules, whose runs had their own cutoff and k-meshes, with no correction. The electrons' responses are plain r²SCAN's. The spectrum is of independent electrons on a finer mesh, with the empty bands raised by HSE06's shift. Tauc's line is fitted where α is 30,000 to 200,000 per cm, and no gap is given where it ends well below the cells' lowest transitions. The index is at 633 nm, from ε∞ in a finite field, with that spectrum's dispersion.", "check_against_measurements": {"summary": "Against measurements on dense films and bulk glasses of oxides and oxynitrides, this method's mean error, and its root-mean-square error in a change, were: density 1% low and 5% (45 cases); Young's modulus 18% low and 21% (29 cases); index 1% high and 3% (34 cases); dielectric constant κ 3% low and 37% (76 cases); Tauc gap 13% low and 23% (31 cases, and 1 with no value). Over amorphous materials of all sorts, they were 1% high and 2% for 50 bond lengths, and 1% high and 13% for 53 coordination numbers. No formation energy or thermal conductivity was compared.", "properties": {"density": {"bar": "met", "least_change_taken_as_resolved": "12%"}, "Young's modulus": {"bar": "missed, with an error in a change of 21% (23% among films), against a bar of 11% and 64% for predicting no change", "least_change_taken_as_resolved": "26%"}, "refractive index": {"bar": "missed, with an error in a change of 4.1% among films, against a bar of 3.5% and 19% for predicting no change", "least_change_taken_as_resolved": "7%"}, "dielectric constant κ": {"bar": "missed, with an error in a change of 37% (45% among films), against a bar of 15% and 90% for predicting no change", "least_change_taken_as_resolved": "45%"}, "Tauc gap": {"bar": "missed, with an error in a change of 23%, against a bar of 9% and 39% for predicting no change", "least_change_taken_as_resolved": "26%"}, "mean bond length": {"bar": "missed, with an error in a change of 2.7% among films, against a bar of 2% and 22% for predicting no change", "least_change_taken_as_resolved": "4%"}, "mean coordination number": {"bar": "missed, with an error in a change of 13% (15% among films), against a bar of 10% and 69% for predicting no change", "least_change_taken_as_resolved": "17%"}}}, "density_g_per_cm3": {"mean": 3.712, "standard_error": 0.039, "cells": 6}, "youngs_modulus_gpa": {"mean": 120.671, "standard_error": 3.101, "cells": 6}, "refractive_index": {"mean": 1.745, "standard_error": 0.009, "cells": 4}, "static_dielectric_constant": {"mean": 10.044, "standard_error": 0.63, "cells": 4}, "tauc_gap_ev": {"mean": 3.976, "standard_error": 0.122, "cells": 4}, "mean_coordination": {"mean": 4.511, "standard_error": 0.06, "cells": 6}, "mean_bond_length_angstrom": {"mean": 1.907, "standard_error": 0.008, "cells": 6}, "formation_energy_ev_per_atom": {"mean": -2.819, "standard_error": 0.007, "cells": 6}, "reuss_lower_bound_on_youngs_modulus_gpa": 110.89, "neighbours": {"Al": {"O": {"number": 4.405, "median_distance_angstrom": 1.787}}, "Ca": {"O": {"number": 6.222, "median_distance_angstrom": 2.413}}, "O": {"Al": {"number": 2.139, "median_distance_angstrom": 1.787}, "Ca": {"number": 0.324, "median_distance_angstrom": 2.413}, "Zn": {"number": 0.954, "median_distance_angstrom": 2.002}}, "Zn": {"O": {"number": 4.342, "median_distance_angstrom": 2.002}}}, "spectrum": {"note": "Near and below the gap it includes the defect states that so fast a quench leaves.", "photon_energy_ev": [3.0, 3.5, 4.0, 4.5, 5.0, 5.5, 6.0, 6.5, 7.0], "epsilon_2": [0.0, 0.0, 0.001, 0.033, 0.142, 0.352, 0.534, 0.712, 0.834]}, "notes_on_the_results": {"remarks": ["HSE06's highest filled and lowest empty levels at Γ, which may be a defect's, lie 4.10, 4.66, 4.35, 4.47 eV apart in the cells. It puts the six levels on each side of the gap 1.27 eV further apart, on average, than r²SCAN does.", "Tauc's line is fitted to the cells' mean r²SCAN spectrum of independent electrons, raised by that much, where α is 30,000 to 200,000 cm⁻¹. α first reaches 10,000 cm⁻¹ at 4.90 eV and 100,000 cm⁻¹ at 6.25 eV.", "The cells' own indices are 1.724, 1.765, 1.754, 1.736, and those cells' mean density is 3.740 g/cm³."]}, "run_times": ["melt and quench on the learned potential PET-MAD-S 1.6 (with VASP's single points, to correct its pressure), 6 runs (100 to 102 atoms): 4,156 to 5,986 s each on 4 vCPUs (AMD EPYC, Intel Xeon).", "r²SCAN+rVV10 relaxation in VASP, 6 runs (100 to 102 atoms): 501 to 1,098 s each on 16 vCPUs (AMD EPYC, Intel Xeon).", "r²SCAN response to a field in VASP, 4 runs (100 to 102 atoms): 1,150 to 2,281 s each on 16 vCPUs (AMD EPYC).", "r²SCAN+rVV10 force constants in VASP, 4 runs (100 to 102 atoms): 1,065 to 1,256 s each on 16 vCPUs (AMD EPYC, Intel Xeon).", "r²SCAN+rVV10 elastic constants in VASP, 6 runs (100 to 102 atoms): 1,490 to 3,148 s each on 16 vCPUs (AMD EPYC, Intel Xeon).", "HSE06 levels in VASP, 4 runs (100 to 102 atoms): 110 to 272 s each on 16 vCPUs (AMD EPYC, Intel Xeon).", "r²SCAN optical spectrum in VASP, 4 runs (100 to 102 atoms): 599 to 802 s each on 16 vCPUs (AMD EPYC)."]}